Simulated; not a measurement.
{"formula": "Pd3Cu2Au3", "space_group": "Immm", "property": "orbital make-up of the electronic states", "method": {"name": "r²SCAN, with Löwdin's projections of the states", "program": "our DFT code", "known_error": "In our tests on 61 crystals, our DFT code and VASP agreed within 0.05 eV on a centre and 1 point on a share nine times in ten, but another choice of orbitals often changes a share by 10 to 60% of itself, and typically moves a centre by 0.1 eV, or by 0.3 for an early metal's d and 0.7 for a metal's p."}, "notes": ["Our DFT code projects the states on free atoms' orbitals, made orthogonal by Löwdin's method, and our own script averages over energy, so counts and shares are approximate.", "A shell's centre is the mean energy of the middle 80% of its filled states, over all its element's atoms, and its marks are the means around their 10% and 90% points. Its count includes its share of the bonds, so a formally empty shell has one too.", "Energies are from the Fermi level, and states are counted down to −12 eV. A shell may have gaps between its marks, so its centre is a mean and needn't be a level. Weight in a distant band can pull a mark far out, and the centre too.", "Densities of states are of both spins, and are converged to about 5%, except beside narrow peaks and in dips. Those at the Fermi level are averaged over about 0.1 eV, so beside a steep edge they take in its tail.", "These states are calculated without spin–orbit coupling, which would split Au 5d."], "caution": "Some of these results are doubtful; see the notes after them.", "structure": {"cell": {"a": 3.933, "b": 4.04, "c": 15.104}, "sites": [["Pd", "2a", 0, 0, 0], ["Pd", "4j", 0.5, 0, 0.364], ["Cu", "4i", 0, 0, 0.2506], ["Au", "2c", 0.5, 0.5, 0], ["Au", "4j", 0.5, 0, 0.1358]], "relaxed_in": "r²SCAN", "starting_structure": "a calculated one from the Open Quantum Materials Database"}, "values": {"filled_shells": {"Pd 4d": {"electrons_per_atom": 9.5, "centre_eV": -2.22, "lower_mark_eV": -4.9, "upper_mark_eV": -0.7}, "Cu 3d": {"electrons_per_atom": 9.8, "centre_eV": -2.15, "lower_mark_eV": -4.0, "upper_mark_eV": -1.0}, "Au 5d": {"electrons_per_atom": 9.7, "centre_eV": -4.19, "lower_mark_eV": -5.7, "upper_mark_eV": -1.5}}, "states_at_the_fermi_level_per_eV_per_atom": 0.26, "mean_states_per_eV_per_atom_in_ranges_from_the_fermi_level": {"−1.5 to 0 eV": 1.65, "−0.3 to 0 eV": 0.32, "0 to 0.3 eV": 0.22, "0 to 1.5 eV": 0.26}, "shares_at_the_fermi_level_percent": {"Pd 4d": 37, "Au 5d": 12, "Cu 3d": 9, "the rest": 41}, "states_at_the_fermi_level_per_eV_per_atom_of_its_element": {"Pd 4d": 0.26, "Cu 3d": 0.096, "Au 5d": 0.086}}, "ground_state": {"method": "r²SCAN", "program": "our DFT code", "energy_above_hull_meV_per_atom": 0, "magnetic_order": "none"}, "notes_on_the_results": {"notes": ["Within 1.5 eV of the Fermi level the density of states, per eV and atom and averaged over about 0.1 eV, is highest (2.65) at −1.35 eV. Within 1.5 eV of the Fermi level it is lowest (0.20) at +0.30 eV.", "The rest of the states lies in shells that aren't named, such as most elements' outer s, or in no orbital, as between the atoms. At the Fermi level it is so large that the named shells are a poor description. Most metals' empty p shells aren't projected on, so their neighbours' counts and shares take in part of that weight."]}, "run_times": {"this_property": ["Our DFT code, r²SCAN single point with density of states (8 atoms, 9×9×9 k-mesh, 17×17×17 k-mesh for the density of states): 43 s on 16 vCPUs (AMD EPYC)."]}}